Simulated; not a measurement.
{"formula": "ScCrRh4Ga2", "space_group": "P4/mmm", "property": "magnetocrystalline anisotropy and orbital moments", "method": {"name": "r²SCAN with spin–orbit coupling, in the projected form, by second variation, summed by tetrahedra", "program": "dft", "known_error": "On 20 ferromagnetic metals in our tests, given their measured structures and orders, it had the measured easy direction for 16 and the anisotropy constant within a factor of two for 10, but another order can reverse its sign. r²SCAN has no unique form for spins that can tilt. On 60 random magnets with small cells, in the DFT code but with smearing, older PAW data and coarser k-meshes, the spin–orbit part in its multicollinear form, which we trust less, differed from the projected form's by a median of 21%, and had the other sign for 6. In the projected form, second variation came within 10% of self-consistent runs for 56 of the 58 of those that had both."}, "notes": ["In the calculated order, spins are opposed in half of the Cr–Cr pairs at 4.32 Å and in all at 6.09 Å. The real crystal's pattern can be another.", "The anisotropy is for 0 K, and includes the dipolar energy. We haven't tested the orbital moments against measurements.", "The remaining notes are on the crystal's structure and ground state.", "r²SCAN can give a metal moments that are too large, or that the real one lacks, and can choose the wrong order."], "values": {"anisotropy_constant_MJ_per_m3": 0.076, "anisotropy_energy_meV_per_magnetic_atom": 0.054, "easy_axis": "a", "hard_axis": "b", "direction_is_clear_of_the_k_point_error": false, "orbital_moments_μB": {"spins along a": {"Cr": 0.015, "Rh": 0.003}, "spins along c": {"Cr": 0.021, "Rh": 0.011}}}, "structure": {"cell": {"a": 4.318, "c": 6.088}, "sites": [["Sc", "1a", 0, 0, 0], ["Cr", "1d", 0.5, 0.5, 0.5], ["Rh", "4i", 0, 0.5, 0.2595], ["Ga", "1b", 0, 0, 0.5], ["Ga", "1c", 0.5, 0.5, 0]], "relaxed_in": "r²SCAN", "starting_structure": "a calculated one from the Open Quantum Materials Database"}, "ground_state": {"method": "r²SCAN", "program": "dft", "energy_above_hull_meV_per_atom": 0, "magnetic_order": "antiferromagnetic"}, "notes_on_the_results": {"notes": ["Spin–orbit coupling is added to the collinear state by second variation. In r²SCAN the spin moments within atomic spheres are Cr ±2.95 μB.", "The easiest direction comes out as a. Spins along c cost 0.054 meV per magnetic atom more, and along b, the hardest, 0.483. The barrier between the first two is K = 0.076 MJ/m³, to within about 0.106 from the k-points and how they are summed. K is too near its error, so which direction is easier isn't settled. The order has less symmetry than the crystal, and this is for the domain whose spins are reversed by the shortest step along b and kept by that along a.", "In meV per magnetic atom, the energy along c less that along a is made of −0.112 from spin–orbit coupling in second variation with smearing, +0.150 from removing the smearing and +0.016 from the dipolar fields between the atoms (without a sample's shape). Half the change in each element's spin–orbit energy is Sc +0.003, Cr +0.085, Rh −0.234, Ga +0.018. That splits what two elements cause together equally between them, and would add up to the first part if second order were exact. The shares leave out what removing the smearing adds, so they are at best a rough guide to which element causes the anisotropy.", "Orbital moments are means over a site's atoms, projected on orthogonalised (Löwdin) atomic orbitals, in second variation, and positive where parallel to the atom's spin.", "The dipolar part is summed over the spin density of the run without spin–orbit coupling. It leaves out each atom's field on itself, taking an atom to be all the points that lie nearest to it.", "In its projected form, r²SCAN sees the spin density only along the direction that is being tested, so a tilt of the spins away from that direction has no exchange field.", "The finest k-mesh has 6,075 points. The directions' energies are summed on it by tetrahedra, which have no smearing but converge more slowly with the k-mesh. The density, the spin and orbital moments and the elements' shares have a Gaussian smearing of 0.1 eV. The PAW data and the cutoff, of 528 eV, are the defaults of the DFT code."]}, "run_times": {"this_property": ["r²SCAN single point (16 atoms, 225 k-points, spin-polarised): 34 s on 8 vCPUs (Intel Xeon).", "NumPy and SciPy, dipolar sum over the spin density: 7 s on 8 vCPUs (Intel Xeon).", "r²SCAN single point with force-theorem magnetic anisotropy, continued from the converged state, 2 runs (16 atoms, 225 k-points, spin-polarised): 6.6 min (1,800-point k-mesh for the non-self-consistent bands) and 14 min (6,075-point k-mesh for the non-self-consistent bands) on 8 vCPUs (Intel Xeon).", "Together these used 2.9 vCPU-hours."]}}